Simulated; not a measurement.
{"formula": "Rb4SeS", "space_group": "R-3m", "property": "orbital make-up of the electronic states", "method": {"name": "r²SCAN+rVV10, with Löwdin's projections of the states", "program": "our DFT code", "known_error": "In our tests on 61 crystals, our DFT code and VASP agreed within 0.05 eV on a centre and 1 point on a share nine times in ten, but another choice of orbitals often changes a share by 10 to 60% of itself, and typically moves a centre by 0.1 eV, or by 0.3 for an early metal's d and 0.7 for a metal's p."}, "notes": ["Our DFT code projects the states on free atoms' orbitals, made orthogonal by Löwdin's method, and our own script averages over energy, so counts and shares are approximate.", "A shell's centre is the mean energy of the middle 80% of its filled states, over all its element's atoms, and its marks are the means around their 10% and 90% points. Its count includes its share of the bonds, so a formally empty shell has one too.", "Energies are from the valence-band top, and states are counted down to −17 eV. A shell may have gaps between its marks, so its centre is a mean and needn't be a level. Weight in a distant band can pull a mark far out, and the centre too.", "The shares of the highest filled and the lowest empty state are means over any states that are degenerate with them. Those within 0.3 eV can differ, since a flatter band nearby can outweigh that state.", "These states are calculated without spin–orbit coupling, which would split Rb 4p and Se 4p.", "The remaining notes are on the crystal's structure and ground state.", "The gap in r²SCAN+rVV10 is typically 20 to 30% too narrow, by our tests."], "caution": "Some of these results are doubtful; see the notes after them.", "structure": {"cell": {"a": 5.545, "c": 27.178}, "sites": [["Rb", "6c", 0, 0, 0.1274], ["Rb", "6c", 0, 0, 0.3775], ["Se", "3a", 0, 0, 0], ["S", "3b", 0, 0, 0.5]], "relaxed_in": "r²SCAN+rVV10", "starting_structure": "a calculated one from the Alexandria database"}, "values": {"filled_shells": {"Rb 4p": {"electrons_per_atom": 6.0, "centre_eV": -10.71, "lower_mark_eV": -11.2, "upper_mark_eV": -10.3}, "Se 4p": {"electrons_per_atom": 5.4, "centre_eV": -0.25, "lower_mark_eV": -0.6, "upper_mark_eV": 0.0}, "S 3p": {"electrons_per_atom": 5.4, "centre_eV": -0.34, "lower_mark_eV": -0.6, "upper_mark_eV": -0.1}}, "shares_within_0.3_eV_of_the_valence_band_top_percent": {"Se 4p": 53, "S 3p": 41, "the rest": 6}, "shares_within_0.3_eV_of_the_conduction_band_bottom_percent": {"Se 4p": 2, "S 3p": 2, "the rest": 96}, "shares_of_the_highest_filled_state_percent": {"Se 4p": 77, "S 3p": 19, "the rest": 4}, "shares_of_the_lowest_empty_state_percent": {"the rest": 100}}, "ground_state": {"method": "r²SCAN+rVV10", "program": "our DFT code", "energy_above_hull_meV_per_atom": 4, "magnetic_order": "none"}, "notes_on_the_results": {"notes": ["The highest energy at which Rb 4p holds most of the states is −10.39 eV, and the next band begins 0.10 eV above that.", "The rest of the states lies in shells that aren't named, such as most elements' outer s, or in no orbital, as between the atoms. At the conduction-band bottom it is so large that the named shells are a poor description. Most metals' empty p shells aren't projected on, so their neighbours' counts and shares take in part of that weight."]}, "run_times": {"this_property": ["Our DFT code, r²SCAN+rVV10 single point with density of states (6 atoms, 6×6×6 k-mesh, 12×12×12 k-mesh for the density of states): 24 s on 16 vCPUs (Intel Xeon)."]}}